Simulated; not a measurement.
{"formula": "K2BaPu3O12", "space_group": "P-1", "property": "effective masses", "method": {"name": "r²SCAN without spin–orbit coupling or phonons, as the bare bands' conductivity masses, averaged over each edge's carriers at 300 K", "program": "The DFT code and BoltzTraP2 26.3.1"}, "notes": ["A carrier's mass is the harmonic mean over directions.", "The distance to the next band is the least at one k-point, among the states within 0.1 eV of the edge.", "A density-of-states mass is that of one band with both spins which would hold as many carriers.", "The moments are held in their order, which a real crystal may have lost at 300 K. Another order, even of nearly the same energy, can halve or double a heavy mass.", "Values are capped at 50 mₑ. A heavier mass is only rough, and the interpolation's noise can make it far too light.", "In reality an actinide's 5f bands are much changed by spin–orbit coupling and by correlation, which are left out, so the figures for any edge that is made of them are only a rough guide.", "Coordinates of k are in the reciprocal axes of the conventional cell.", "The remaining notes are on the crystal's structure and ground state.", "The crystal's structure is within 0.1 Å of space group C2/m.", "A partly filled 5f shell has several states in r²SCAN, and a calculation can end in one that is up to 0.1 eV per atom above the lowest, with another gap and another ranking of the magnetic orders. An order of the 5f electrons can distort a crystal far more here than it really does: in our tests it strained a cubic one by 3.5%.", "r²SCAN puts the filled 5f levels of plutonium too high and the empty ones too low, so the real gap may be much wider than r²SCAN's, as it was by 1.5 to 2 eV in our tests of three dioxides.", "With spin–orbit coupling a gap in r²SCAN is usually too narrow, so it needn't be nearer the real one than the gap without.", "r²SCAN can choose the wrong magnetic order, or give one to a crystal that really has none."], "caution": "Some of these results are doubtful; see the notes after them.", "structure": {"cell": {"a": 7.218, "b": 7.24, "c": 7.526, "alpha": 65.18, "beta": 65.12, "gamma": 68}, "sites": [["K", "2i", 0.4127, 0.4124, 0.3379], ["Ba", "1a", 0, 0, 0], ["Pu", "1b", 0, 0, 0.5], ["Pu", "1c", 0, 0.5, 0], ["Pu", "1d", 0.5, 0, 0], ["O", "2i", 0.1164, 0.7354, 0.7386], ["O", "2i", 0.1332, 0.1454, 0.5302], ["O", "2i", 0.135, 0.5513, 0.1261], ["O", "2i", 0.2643, 0.2725, 0.8974], ["O", "2i", 0.2704, 0.8824, 0.2486], ["O", "2i", 0.4532, 0.8746, 0.8623]], "relaxed_in": "r²SCAN", "starting_structure": "a calculated one from the Alexandria database"}, "values": {"electron_mass_mₑ": 9.3, "electron_masses_by_direction_mₑ": {"at 14° from [1−10]": 4.2, "at 18° from [01−1]": 16, "at 5° from [111]": "over 50"}, "electron_density_of_states_mass_mₑ": 6.4, "effective_density_of_conduction_states_at_300_K_per_cm3": 4e+20, "conduction_bottom_at": "zone-boundary point k = (0.5, 0.5, 0)", "distance_to_the_next_conduction_band_of_its_spin_eV": 0.03, "distance_to_the_conduction_bottom_of_the_other_spin_eV": 0.06, "hole_mass_mₑ": 15, "hole_masses_by_direction_mₑ": {"at 5° from [10−1]": 5.7, "at 8° from [101]": "over 50", "at 4° from the normal to the ac plane": "over 50"}, "hole_density_of_states_mass_mₑ": 10, "effective_density_of_valence_states_at_300_K_per_cm3": 8.3e+20, "valence_top_at": "zone-boundary point k = (0.5, 0.5, 0)", "distance_to_the_next_valence_band_of_its_spin_eV": 0.39, "distance_to_the_valence_top_of_the_other_spin_eV": 0.53}, "ground_state": {"method": "r²SCAN", "program": "dft", "energy_above_hull_meV_per_atom": 51, "magnetic_order": "ferrimagnetic"}, "notes_on_the_results": {"notes": ["Electrons, whose edge lies at the zone-boundary point k = (0.5, 0.5, 0): 4.21 mₑ at 14° from [1−10], 15.5 at 18° from [01−1] and 52 at 5° from [111], with a harmonic mean of 9.35. Their density-of-states mass, that of one band with both spins which would hold as many carriers as all their valleys do, is 6.38 mₑ. At the edge's own wavevector, the next band of its spin lies 0.24 eV higher. Among the states within 0.1 eV of the edge, that vertical distance falls to about 0.03 eV. The other spin's edge lies about 0.06 eV higher.", "Holes, whose edge lies at the zone-boundary point k = (0.5, 0.5, 0): 5.66 mₑ at 5° from [10−1], 68 at 8° from [101] and 210 at 4° from the normal to the ac plane, with a harmonic mean of 15.3. Their density-of-states mass, that of one band with both spins which would hold as many carriers as all their valleys do, is 10.3 mₑ. At the edge's own wavevector, the next band of its spin lies 0.52 eV lower. Among the states within 0.1 eV of the edge, that vertical distance falls to about 0.39 eV. The other spin's edge lies about 0.53 eV lower.", "HSE06 puts the conduction bottom at zone-boundary point k = (0.5, 0.5, 0.5), so the electrons' masses may differ from these.", "HSE06 puts the valence top at zone-boundary point k = (0.5, 0, 0), so the holes' masses may differ from these.", "The gap of these bands, 1.08 eV, is well under HSE06's, 2.75, so their edges may be other states than the real ones, or have other shapes.", "The remaining notes are on the crystal's structure and ground state.", "The crystal's relaxation began in space group R-3m with 18 atoms in the primitive cell, and didn't keep that symmetry.", "The ground state's moments on plutonium are the spins alone, without the orbital moments that spin–orbit coupling brings. The real moments on plutonium, and their order, may be quite different, or they may vanish.", "Against the structure on which the magnetic orders were first compared, the lowest one's relaxation strains the crystal by up to 3.6% and shifts atoms by up to 0.34 Å."], "on_the_method": {"known_error": "We have no test on magnets or on bands as narrow as its electrons' and holes', whose masses depend strongly on the functional, and whose real carriers often hop as small polarons."}}, "run_times": {"this_property": ["r²SCAN single point with band energies, 4 runs (18 atoms, 5×5×5 k-mesh, spin-polarised): from 3.3 min (bands at 106 k-points) to 7.1 min (bands at 320 k-points) on 16 vCPUs (Intel Xeon), summing to 21 min.", "BoltzTraP2, band interpolation and Boltzmann transport (18 atoms, 10 bands, 372 irreducible k-points): 5 s on 4 vCPUs (Intel Xeon).", "Together these used 5.6 vCPU-hours."]}}